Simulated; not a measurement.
{"formula": "CeO2", "space_group": "Fm-3m", "property": "a dopant's or impurity's charge states, levels and formation energy", "of": {"defect": "Au on Ce's site"}, "series": ["Guests on Ce's site in CeO2 (Fm-3m)", "Au on Ce's site in different crystals"], "results": {"r²SCAN": {"method": {"name": "r²SCAN supercell at one k-point, searched from several starting structures in PBEsol, corrected for its size, and set against HSE06's band edges, with the energies of the states that are stable or nearly so from a larger supercell of 117 atoms", "program": "VASP 6.6.1 for the supercells and the alignment of the band edges, and our DFT code for the host's permittivities, gap in HSE06 and competing phases, with our own scripts for the search, the relaxations and the size correction", "known_error": "As it's run here, against 33 measured levels of 4d and 5d metals on a site (21 in Si or Ge), this method was 0.18 eV off on average, or 14% of the gap (35% at worst), and mostly too high, where guessing mid-gap is 26% off. Any that it didn't find in the gap (5) count as at its edge. That passed our mark. The tests of the method as it's run here weren't blind: the calculation, and our rules for which values count, were refined after results on those cases had been seen, though nothing was fitted to them. Formation energies were checked only for 8 interstitial 3d metals in Si, and were 0.43 eV (16%) from measured ones on average, and mostly too low.", "formation_energies": "They are VASP's, all lowered by 0.10 eV, which is our DFT code's difference from it on single points at a charge of −1, each with its own elements. That is because VASP's PAW files here are lighter."}, "values": {"host_band_gap_in_HSE06_eV": 3.63, "stable_charges": [1, -1, -2, -3], "transition_levels": [{"charges": "+1/-1", "above_valence_band_eV": 1.25, "below_conduction_band_eV": 2.38}, {"charges": "-1/-2", "above_valence_band_eV": 2.8, "below_conduction_band_eV": 0.82}, {"charges": "-2/-3", "above_valence_band_eV": 3.07, "below_conduction_band_eV": 0.56}], "formation_energy_with_fermi_level_at_valence_band_top_eV": {"+1": 2.87, "0": 4.55, "-1": 5.38, "-2": 8.18, "-3": 11.25}, "formation_energy_with_fermi_level_in_mid_gap_eV": 3.56, "growth_for_these_energies": {"favours_the_defect": "most", "chemical_potentials_from_elements_at_0_K_eV": {"Au": 0.0, "Ce": -8.97}, "in_equilibrium_with": ["elemental Au", "O₂ gas at 1000 K and 1 bar"]}, "unpaired_electrons": {"+1": 0, "-1": 0, "-2": 1, "-3": 0}, "capture_of_a_carrier": {"charge_before": 1, "captures": "electron", "zero_phonon_line_eV": 1.95, "relaxation_energy_eV": 0.86, "mean_phonon_energy_meV": 37, "huang_rhys_factor": 23.4, "classical_barrier_to_nonradiative_capture_eV": 0.34, "emission_peak_if_radiative_eV": 1.09, "emission_width_at_300_K_eV": 0.54}}, "bader_charges": {"method": "Bader's partition of r²SCAN's density in our DFT code, on VASP's structures and spins, in units of e. They are usually much smaller than formal charges.", "by_the_cell's_charge": {"+1": {"guest": 1.66, "atom_that_it_replaces": 2.41, "nearest_neighbours": [{"element": "O", "count": 6, "mean_charge": -1.02, "in_the_perfect_crystal": -1.2}]}, "−1": {"guest": 1.19, "atom_that_it_replaces": 2.41, "nearest_neighbours": [{"element": "O", "count": 4, "mean_charge": -1.08, "in_the_perfect_crystal": -1.2}]}, "−2": {"guest": 1.08, "atom_that_it_replaces": 2.41, "nearest_neighbours": [{"element": "O", "count": 4, "mean_charge": -1.11, "in_the_perfect_crystal": -1.2}]}, "−3": {"guest": 0.68, "atom_that_it_replaces": 2.41, "nearest_neighbours": [{"element": "O", "count": 8, "mean_charge": -1.17, "in_the_perfect_crystal": -1.2}]}}}, "second_code": {"method": "Our DFT code repeated the stable states in r²SCAN as single points on VASP's structures and spins, with its own PAW files and its own energies of the elements. It then searched each for a lower electronic state, with the spin free and the atoms held. The structures, the band edges, any change in a larger supercell and any hydrogen-like estimate are taken from the first calculation, so those aren't checked.", "levels_above_valence_band": {"(+1/−1)": {"VASP_eV": 1.25, "dft_eV": 1.26, "difference_as_percent_of_the_gap": 0.2}, "(−1/−2)": {"VASP_eV": 2.8, "dft_eV": 2.85, "difference_as_percent_of_the_gap": 1.3}, "(−2/−3)": {"VASP_eV": 3.07, "dft_eV": 3.09, "difference_as_percent_of_the_gap": 0.7}}, "formation_energy_from_the_elements_in_mid_gap": {"VASP_eV": 12.63, "dft_eV": 12.53, "difference_as_percent": -0.8}, "search_by_charge": {"+1": "It found no state more than 0.05 eV lower.", "−1": "It found no state more than 0.05 eV lower.", "−2": "It found no state more than 0.05 eV lower.", "−3": "It found no state more than 0.05 eV lower."}}, "g0w0": {"method": "Our DFT code ran G₀W₀ from r²SCAN, without spin–orbit coupling, on the host's own cell, with a k-mesh of 4×4×4, and on the defect's closed shells, with the supercell's 60 sites and one k-point. A closed shell's quasiparticle gives the level with the atoms held, and our own code corrects that for the cell's size, taking its charge as a point. VASP's energy of the relaxation that follows is added where an electron leaves, and subtracted where one arrives. A level that takes several electrons at once is the mean of its steps. These levels weren't converged in the cell's size or checked against measurements, and a d or f level can depend strongly on the functional from which G₀W₀ starts.", "host's_gap_eV": 3.35, "levels": {"(+1/−1)": {"r²SCAN's_level_as_percent_of_HSE06's_gap": 34, "doubt": "Our DFT code warned of this quasiparticle, or it mixes several of r²SCAN's orbitals.", "G₀W₀'s_level_above_its_valence_band_eV": 1.06, "as_percent_of_its_gap": 32, "steps": [{"from_charge": 1, "to_charge": 0, "G₀W₀'s_level_with_the_atoms_held_eV": 2.49, "r²SCAN's_relaxation_energy_eV": 0.86, "change_in_a_larger_supercell_eV": -0.01}, {"from_charge": -1, "to_charge": 0, "G₀W₀'s_level_with_the_atoms_held_eV": 0.14, "r²SCAN's_relaxation_energy_eV": 0.36}]}, "(−2/−3)": {"r²SCAN's_level_as_percent_of_HSE06's_gap": 85, "G₀W₀'s_level_above_its_valence_band_eV": 3.08, "as_percent_of_its_gap": 92, "steps": [{"from_charge": -3, "to_charge": -2, "G₀W₀'s_level_with_the_atoms_held_eV": 1.84, "r²SCAN's_relaxation_energy_eV": 1.12, "change_in_a_larger_supercell_eV": 0.12}]}}}}, "HSE06": {"method": {"name": "HSE06 supercell at one k-point, with the atoms relaxed from where r²SCAN left them after a search in PBEsol, and corrected for its size, with r²SCAN's changes of energy in a larger supercell of 117 atoms", "program": "Our DFT code, after the semilocal runs in VASP 6.6.1, with our own scripts for the search, the relaxations and the size correction", "known_error": "As it's run here, against 33 measured levels of 4d and 5d metals on a site (21 in Si or Ge), this method was 0.12 eV off on average, or 10% of the gap (32% at worst), and mostly too high, where guessing mid-gap is 26% off. Any that it didn't find in the gap (6) count as at its edge. That passed our mark. The tests of the method as it's run here weren't blind: the calculation, and our rules for which values count, were refined after results on those cases had been seen, though nothing was fitted to them."}, "values": {"host_band_gap_eV": 3.63, "stable_charges": [1, -1, -3], "further_charges_may_be_stable": true, "transition_levels": [{"charges": "+1/-1", "above_valence_band_eV": 1.03, "below_conduction_band_eV": 2.59}, {"charges": "-1/-3", "above_valence_band_eV": 3.13, "below_conduction_band_eV": 0.5}]}}, "DD-RSH-CAM": {"method": {"name": "DD-RSH-CAM supercell at one k-point, with the atoms relaxed from where r²SCAN left them after a search in PBEsol, and corrected for its size, with r²SCAN's changes of energy in a larger supercell of 117 atoms", "program": "Our DFT code, after the semilocal runs in VASP 6.6.1, with our own scripts for the search, the relaxations and the size correction", "known_error": "As it's run here, against 31 measured levels of 4d and 5d metals on a site (21 in Si or Ge), this method was 0.17 eV off on average, or 13% of the gap (32% at worst), and mostly too high, where guessing mid-gap is 25% off. Any that it didn't find in the gap (6) count as at its edge. That passed our mark. It gave no value for 2 more. The tests of the method as it's run here weren't blind: the calculation, and our rules for which values count, were refined after results on those cases had been seen, though nothing was fitted to them."}, "values": {"host_band_gap_eV": 5.13, "stable_charges": [1, -1, -3], "transition_levels": [{"charges": "+1/-1", "below_conduction_band_eV": 4.01}, {"charges": "-1/-3", "above_valence_band_eV": 3.31, "below_conduction_band_eV": 1.83}]}}}, "formation_energy_from_the_elements_in_mid_gap": {"about": "The guest comes from its element at 0 K, and any atom that it replaces returns to its own, so no compound limits their chemical potentials. The Fermi level is in the middle of HSE06's gap, and each method has its own lowest charge there. The elements have r²SCAN's structures and magnetic orders in each method, but for weak moments and moves worth under 0.05 eV, and any change that r²SCAN found in a larger supercell is added in each. Unless it's noted otherwise, the r²SCAN and rev-vdW-DF2 values are VASP's, shifted by our DFT code's difference from it on single points in r²SCAN. The HSE06 value comes from the same code and supercells as its levels, with no dispersion forces. The rev-vdW-DF2 value comes from single points in VASP on r²SCAN's structures and spins, at each charge within 0.5 eV of the lowest in r²SCAN. HSE06's and rev-vdW-DF2's formation energies haven't been checked against measurements. HSE06's value rests on elemental Ce, and a hybrid is poorly suited to a metal with partly filled d bands.", "r²SCAN": {"program": "VASP, shifted towards our DFT code", "charge": -1, "energy_eV": 12.53}, "HSE06": {"program": "our DFT code", "charge": -1, "energy_eV": 13.02, "by_charge_with_fermi_level_at_valence_band_top_eV": {"+1": 12.77, "−1": 14.83, "−3": 21.09}}, "rev-vdW-DF2": {"program": "VASP, shifted towards our DFT code", "charge": -1, "energy_eV": 12.0}, "agreement": {"on_the_sign": "they agree", "spread_eV": 1.02, "spread_as_percent_of_the_mean_size": 8}}, "explaining_quantities": {"about": "These are for the first supercell, and the charges that came out stable, except those whose energy is only an estimate. Each functional relaxes from the last one's structure, and stops once it's predicted to gain under 8 meV more (16 in r²SCAN, after its first step), so distances may be a few hundredths of an Å off its own minimum, or still the last one's. One k-point can split bonds that should be equal, by as much as 6% for a soft centre in a narrow gap, and so a splitting of that size doesn't show a real distortion. A guest's move off its site may be false too. Orbitals are Kohn–Sham ones at the supercell's one k-point, which misses the band edges, and count from that functional's own valence-band top with no correction for the cell's charge, so they aren't transition levels. The nearest atoms needn't all be bonded.", "host_band_edges_on_r²SCAN's_structure_with_the_mean_potentials_aligned": {"r²SCAN": {"valence_band_top_eV": 0.0, "conduction_band_bottom_eV": 2.16}, "HSE06": {"valence_band_top_eV": -0.56, "conduction_band_bottom_eV": 3.07}}, "host_static_permittivity_in_r²SCAN_principal_values": [28.2, 28.2, 28.2], "r²SCAN": {"moments_and_shares": "within VASP's atomic spheres", "nearest_atoms_of_the_replaced_atom_Å": {"O": [2.35, 2.35, 2.35, 2.35, 2.35, 2.35, 2.35, 2.35]}, "by_charge": {"+1": {"no_atom_moved_in_this_functional": true, "nearest_atoms_Å": {"O": [2.07, 2.07, 2.07, 2.07, 2.07, 2.07, 2.86, 2.86]}, "guest_off_its_site_Å": 0.0, "largest_move_of_a_host_atom_Å": 0.51, "the_cell's_moment_μB": 0, "highest_filled_orbital": {"eV": -0.06, "percent_on_the_guest": 1}, "lowest_empty_orbital": {"eV": 1.75, "percent_on_the_guest": 30}}, "-1": {"nearest_atoms_Å": {"O": [1.97, 1.97, 1.97, 1.98], "Ce": [3.23, 3.24, 3.25, 3.25]}, "guest_off_its_site_Å": 1.13, "largest_move_of_a_host_atom_Å": 0.21, "the_cell's_moment_μB": 0, "highest_filled_orbital": {"eV": 0.04, "percent_on_the_guest": 9}, "lowest_empty_orbital": {"eV": 2.21, "percent_on_the_guest": 4}}, "-2": {"nearest_atoms_Å": {"O": [2.01, 2.01, 2.01, 2.01], "Ce": [3.22, 3.24, 3.24, 3.24]}, "guest_off_its_site_Å": 1.11, "largest_move_of_a_host_atom_Å": 0.21, "the_cell's_moment_μB": 1, "moment_on_the_guest_μB": 0.12, "highest_filled_orbital": {"eV": 2.12, "percent_on_the_guest": 11}, "lowest_empty_orbital": {"eV": 2.26, "percent_on_the_guest": 0}}, "-3": {"no_atom_moved_in_this_functional": true, "nearest_atoms_Å": {"O": [2.47, 2.51, 2.53, 2.54, 2.54, 2.54, 2.55, 2.55]}, "guest_off_its_site_Å": 0.03, "largest_move_of_a_host_atom_Å": 0.2, "the_cell's_moment_μB": 0, "highest_filled_orbital": {"eV": 1.43, "percent_on_the_guest": 60}, "lowest_empty_orbital": {"eV": 2.28, "percent_on_the_guest": 0}}}}, "HSE06": {"moments_and_shares": "Hirshfeld's and Voronoi's, in our DFT code", "nearest_atoms_of_the_replaced_atom_Å": {"O": [2.35, 2.35, 2.35, 2.35, 2.35, 2.35, 2.35, 2.35]}, "by_charge": {"+1": {"nearest_atoms_Å": {"O": [2.05, 2.05, 2.05, 2.05, 2.05, 2.05, 2.94, 2.94]}, "guest_off_its_site_Å": 0.0, "largest_move_of_a_host_atom_Å": 0.58, "the_cell's_moment_μB": 0, "highest_filled_orbital": {"eV": -0.13, "percent_on_the_guest": 0}, "lowest_empty_orbital": {"eV": 3.05, "percent_on_the_guest": 28}}, "-1": {"nearest_atoms_Å": {"O": [1.97, 1.97, 1.97, 1.97], "Ce": [3.21, 3.23, 3.23, 3.24]}, "guest_off_its_site_Å": 1.17, "largest_move_of_a_host_atom_Å": 0.24, "the_cell's_moment_μB": 0, "highest_filled_orbital": {"eV": 0.01, "percent_on_the_guest": 6}, "lowest_empty_orbital": {"eV": 3.67, "percent_on_the_guest": 7}}, "-3": {"nearest_atoms_Å": {"O": [2.56, 2.58, 2.59, 2.59, 2.59, 2.59, 2.59, 2.59]}, "guest_off_its_site_Å": 0.01, "largest_move_of_a_host_atom_Å": 0.24, "the_cell's_moment_μB": 0, "highest_filled_orbital": {"eV": 1.34, "percent_on_the_guest": 58}, "lowest_empty_orbital": {"eV": 3.74, "percent_on_the_guest": 0}}}}, "DD-RSH-CAM": {"moments_and_shares": "Hirshfeld's and Voronoi's, in our DFT code", "nearest_atoms_of_the_replaced_atom_Å": {"O": [2.35, 2.35, 2.35, 2.35, 2.35, 2.35, 2.35, 2.35]}, "by_charge": {"-1": {"nearest_atoms_Å": {"O": [1.97, 1.97, 1.97, 1.97], "Ce": [3.22, 3.23, 3.24, 3.24]}, "guest_off_its_site_Å": 1.17, "largest_move_of_a_host_atom_Å": 0.28, "the_cell's_moment_μB": 0, "highest_filled_orbital": {"eV": -0.03, "percent_on_the_guest": 3}, "lowest_empty_orbital": {"eV": 4.73, "percent_on_the_guest": 28}}, "-3": {"nearest_atoms_Å": {"O": [2.58, 2.59, 2.6, 2.6, 2.6, 2.6, 2.6, 2.6]}, "guest_off_its_site_Å": 0.01, "largest_move_of_a_host_atom_Å": 0.25, "the_cell's_moment_μB": 0, "highest_filled_orbital": {"eV": 1.19, "percent_on_the_guest": 55}, "lowest_empty_orbital": {"eV": 5.17, "percent_on_the_guest": 0}}}}}, "structure": {"host": {"relaxed_in": "r²SCAN", "relaxed_by": "our DFT code", "cell": {"a": 5.438}, "sites": [["Ce", "4a", 0, 0, 0], ["O", "8c", 0.25, 0.25, 0.25]], "starting_structure": "a measured one from the Crystallography Open Database"}, "defect_in_r²SCAN": {"supercell_vectors_Å": [[-2.719, 5.438, 8.156], [8.156, 5.438, 2.719], [-8.156, 5.438, -2.719]], "the_16_nearest_atoms_from_the_guest_by_charge_Å": {"+1": [["O", 1.05, -1.27, 1.24], ["O", -1.27, 1.03, 1.27], ["O", 1.26, -1.03, -1.27], ["O", -1.06, 1.27, -1.25], ["O", 1.26, 1.27, 1.05], ["O", -1.26, -1.26, -1.06], ["O", -1.65, -1.67, 1.63], ["O", 1.64, 1.67, -1.64], ["Ce", 2.71, -2.69, -0.02], ["Ce", -2.71, 2.69, 0.01], ["Ce", 2.7, -0.01, 2.7], ["Ce", -2.7, 0.01, -2.71], ["Ce", 0.0, 2.7, 2.71], ["Ce", 0.0, -2.7, -2.71], ["Ce", -0.06, -2.74, 2.72], ["Ce", 0.05, 2.75, -2.72]], "-1": [["O", -0.22, -1.38, -1.39], ["O", -0.22, -1.39, 1.39], ["O", -0.22, 1.38, -1.39], ["O", -0.22, 1.39, 1.38], ["Ce", -1.63, 0.0, 2.79], ["Ce", -1.65, 0.0, -2.79], ["Ce", -1.64, -2.8, -0.01], ["Ce", -1.64, 2.8, -0.01], ["O", 2.59, 1.48, 1.48], ["O", 2.59, -1.48, 1.48], ["O", 2.61, -1.47, -1.48], ["O", 2.61, 1.47, -1.48], ["O", -2.94, -1.36, 1.37], ["O", -2.94, 1.36, 1.37], ["O", -2.95, -1.37, -1.35], ["O", -2.95, 1.37, -1.36]], "-2": [["O", -0.25, 1.4, -1.41], ["O", -0.24, -1.41, 1.41], ["O", -0.25, -1.4, -1.41], ["O", -0.24, 1.41, 1.41], ["Ce", -1.63, 0.0, 2.78], ["Ce", -1.65, 0.0, -2.78], ["Ce", -1.65, -2.79, -0.01], ["Ce", -1.65, 2.79, -0.01], ["O", 2.58, 1.47, 1.48], ["O", 2.58, -1.48, 1.48], ["O", 2.6, 1.47, -1.48], ["O", 2.6, -1.47, -1.48], ["O", -2.96, 1.36, 1.37], ["O", -2.96, -1.36, 1.37], ["O", -2.97, -1.37, -1.35], ["O", -2.97, 1.37, -1.35]], "-3": [["O", 1.42, -1.42, 1.43], ["O", 1.44, 1.45, -1.46], ["O", -1.47, 1.45, -1.46], ["O", -1.49, -1.45, 1.45], ["O", 1.45, 1.49, 1.46], ["O", 1.45, -1.46, -1.49], ["O", -1.49, -1.45, -1.48], ["O", -1.49, 1.47, 1.46], ["Ce", 2.68, 0.01, 2.69], ["Ce", 2.69, -2.69, -0.01], ["Ce", -0.03, -2.69, 2.69], ["Ce", 2.69, 2.71, 0.0], ["Ce", 2.68, 0.01, -2.72], ["Ce", -0.02, -2.69, -2.72], ["Ce", -0.03, 2.71, 2.7], ["Ce", -0.01, 2.71, -2.71]]}}}, "notes": {"on all the methods": ["Charges from +1 to −3 were calculated, in a supercell of 60 atoms whose images lie 10.2 Å apart. There, at one mean-value k-point, away from Γ, VASP relaxed 99 defect structures with PBEsol, and then, with r²SCAN, the best at each charge that the defect held. A relaxation stops, often at its first step in the second functional, once it is predicted to gain under 4 meV more in the first or 8 meV in the second (16 after its first step), and that gain is counted. One that runs out of steps may have up to 50 meV left. The size correction (after Kumagai and Oba) uses a static permittivity of 28. Of the structures in PBEsol, 60 began from random distortions, at charges of +1, 0, −1, −2 and −3, and one of these came to no usable end. Where PBEsol left other forms near the best there, the lowest few were relaxed in r²SCAN too. Next, nine in PBEsol began from the best structure of a nearby charge. Last, at +1, nine in PBEsol began with two of the host's O atoms joined. That stage, with its finds carried to nearby charges, lowered the first supercell's own state by 0.09 eV at −3. Since the first supercell's size can decide between close structures, two more of them, at a charge of −3, were relaxed in r²SCAN in a larger one too. No clearly lower state came of that.", "Only the nearest neighbours are listed, so longer bonds may be left out.", "Every value leaves out spin–orbit coupling, which in r²SCAN narrows the host's gap by 0.07 eV (3%). It is strong in the 5d shell of Au, so any level or spin that involves that shell is less sure.", "The host was relaxed with its symmetry kept. On a coarser k-mesh that both codes took, VASP's gap with the supercell's PAW files differs from our DFT code's in HSE06 by −0.149 eV (−4.1%), and in DD-RSH-CAM by −0.248 eV (−4.8%). The conduction-band bottom is set by our DFT code's gap, so depths below it from VASP's cells would change by as much against VASP's own.", "DD-RSH-CAM's share of exact exchange comes from the electronic permittivity in r²SCAN, and wasn't made self-consistent. Fitted to the screening in the random-phase approximation on r²SCAN's bands, its inverse range is 1.46 Å⁻¹.", "The search can still miss a lower structure. In 91 settled defects of a random sample, twelve further random starting structures at each charge that they held lowered the least energy at some Fermi level by over 0.1 eV in 11, in r²SCAN's first supercell. The median of those falls was 0.4 eV (17% of the gap), and the largest 1.9 eV. Counting unstable charges too, 27 of 424 states fell by over 0.1 eV. This record's values include no such further random structures.", "At a charge of −3, the stage with random starts replaced the search's earlier state, for a gain of under 0.5 eV. That earlier state may not have gone on to any larger supercell or hybrid, where it could be the lower. ", "To scale any error here, 0.1 eV is 2.8% of this crystal's gap in HSE06. The tests and other runs of ours that the methods' notes cite mostly used earlier builds of the programs."], "on r²SCAN": ["Aligned by the mean electrostatic potential, HSE06's valence-band top lies 0.56 eV below r²SCAN's, and its conduction-band bottom 0.91 eV above r²SCAN's, whose gap is 2.16 eV with the supercell's settings. Unless it is said below, a deep level stays put while those edges move, so its depth changes by that edge's shift.", "With r²SCAN, VASP also relaxed the states that are stable or nearly so in a larger supercell, of 117 atoms whose images lie 12.8 Å apart, and corrected them likewise. That changed their energies by +0.03 eV at +1, +0.01 eV at 0, +0.01 eV at −1, 0.00 eV at −2 and +0.12 eV at −3. The results include those changes, while the structures and the relaxation that follows a capture are the first cell's. Any other charge takes the change of the nearest one that was repeated. Counting from the valence-band top, the first cell alone gave (+1/−1) at 1.26 eV; (−1/−2) at 2.82 eV; (−2/−3) at 2.95 eV. A still larger cell might move (−2/−3) by up to as much again, either way.", "The level (+1/−1) takes more than one electron at once (negative U), and there the charge 0 lies 0.43 eV higher.", "At a charge of −1, it has 4 O at 1.97 Å, where Ce had 8 O at 2.35 Å (of which 4 O are now 3.34 Å away), and lies 1.1 Å off the site. At a charge of −2, with one unpaired electron, it has 4 O at 2.01 Å, where Ce had 8 O at 2.35 Å (of which 4 O are now 3.33 Å away), and lies 1.1 Å off the site. At a charge of +1, it has 6 O at 2.07 Å, where Ce had 8 O at 2.35 Å (of which 2 O are now 2.86 Å away). At a charge of −3, it has 8 O at 2.47 to 2.55 Å, where Ce had 8 O at 2.35 Å.", "At a charge of +1 the defect can capture an electron from the conduction-band bottom, which frees 1.95 eV. The atoms then move, by 2.7 amu^½ Å in mass-weighted distance, and give 0.86 eV to phonons, so the emission peaks at 1.09 eV. Of that relaxation, 0.18 eV is the correction for the cell's size, mostly for the ions' polarisation beyond it. The motion and its forces are only those within the cell. By the forces that set off that motion, the phonons' mean energy is 37 meV, and so the Huang–Rhys factor is 23. That makes the band 0.42 eV wide at half its height in the cold, and 0.54 eV at 300 K. The two states' parabolas cross 0.34 eV up, which is the classical barrier to capture without light. Any error in HSE06's gap passes into these energies. This capture is at the level (+1/0), 1.68 eV above the valence-band top and 1.95 eV below the conduction-band bottom. That isn't among the levels above, since the state at a charge of 0 misses being stable by 0.43 eV where it comes nearest. In that state, with one unpaired electron and 80% of the atoms' spin on one Au and two O, it has 6 O at 2.07 to 2.43 Å, where Ce had 8 O at 2.35 Å (of which 2 O are now 2.78 Å away). Stiff modes rule the phonons' mean energy, so the Huang–Rhys factor is a lower bound. This isn't the light of a transition within Au's own d or f shells, which wasn't calculated. The electron is taken from its band's edge, though by this method it first traps itself in this crystal, by 0.25 eV, which would lower the zero-phonon line by as much. In our tests of an earlier version of this method in GaN, emission peaks were 0.15 to 0.9 eV too low, or 4 to 26% of its gap.", "Where Au has a partly filled d or f shell, its levels are less sure, since r²SCAN misplaces such a shell. Much of the conduction-band bottom lies on Ce, whose 4f levels r²SCAN misplaces, so the defect's levels are less sure than usual. No sure result came of the search for a distortion that traps a hole at a charge of −3, so a lower state at a charge of −2 may have been missed.", "These further numbers aren't settled. At a charge of −2 the search for a trapped hole found one that is bound by 2.32 eV, but its level reached the gap's other edge, where this method can't follow it. The distortion that traps the hole costs 0.33 eV, so that its light would peak at 0.98 eV.", "O₂ is taken as no richer than at 1000 K and 1 bar, and all else is at 0 K.", "The level (−1/−2) lies inside r²SCAN's own conduction band, and would leave the gap if it moved with that edge to HSE06's. The level (−2/−3) lies inside r²SCAN's own conduction band, and would leave the gap if it moved with that edge to HSE06's. HSE06 often makes so wide a gap too narrow, by a few tenths of an eV or, in the widest, by over 2 eV, so levels may lie further from one edge or both than is given, and one just inside the true gap may be missed. The edges' error also passes into the formation energies of charged states, and of those with a shallow or localised carrier.", "The chemical potentials rest on energies at 0 K in r²SCAN, by our DFT code, of the elements, the host and any competing phases, each relaxed within its symmetry and searched for lower magnetic states in small cells. Those phases were picked from lists of known and predicted crystals by earlier calculations and learned potentials' estimates, so one may have been missed. Unmeasured cells that seem to be only the host with a little of the guest weren't counted."], "on HSE06": ["Our DFT code then relaxed the perfect cell and six of the defect's structures in HSE06, on the same lattice. The perfect cell's atoms hardly moved. The valence-band top is the perfect cell's highest level, moved by HSE06's step from its k-point to the true top, and the gap of 3.6 eV is HSE06's by our DFT code.", "At each structure's end our DFT code searched for a lower electronic state, with the net spin free. The atoms were held in that search, so it can miss a state that is lower only once they have moved. For the states that count it found none more than 0.03 eV lower.", "With r²SCAN, VASP also relaxed the states that are stable or nearly so in a larger supercell, of 117 atoms whose images lie 12.8 Å apart, and corrected them likewise. That changed their energies by +0.03 eV at +1, +0.01 eV at 0, +0.01 eV at −1, 0.00 eV at −2 and +0.12 eV at −3. HSE06 wasn't run in that cell, and its energies at those charges are given the same changes. A still larger cell might move a level by up to as much again, either way. Any other charge takes the change of the nearest one that was repeated.", "As the Fermi level rises through the gap, the defect's charge goes from +1 to −1, then −3. (+1/−1) lies 1.03 eV above the valence-band top and 2.59 eV below the conduction-band bottom. It takes more than one electron at once (negative U), and there the charge 0 lies 0.68 eV higher. (−1/−3) lies 3.13 eV above the valence-band top and 0.50 eV below the conduction-band bottom. It takes more than one electron at once, but there the charge −2 lies 0.09 eV higher, so near that a negative U isn't shown.", "Counting from the valence-band top, the study from r²SCAN's energies, in the same gap, has (+1/−1) at 1.25 eV; (−1/−2) at 2.80 eV; (−2/−3) at 3.07 eV.", "At a charge of −1, it has 4 O at 1.97 Å, where Ce had 8 O at 2.35 Å (of which 4 O are now 3.40 Å away), and lies 1.2 Å off the site. At a charge of −3, it has 8 O at 2.56 to 2.59 Å, where Ce had 8 O at 2.35 Å.", "The defect's own relaxation in HSE06 gained 0.07 eV at +1, 0.05 eV at 0, 0.04 eV at −1, 0.27 eV at −2 and 0.12 eV at −3.", "The following capture's numbers are only for information, and aren't settled, since one of its two states isn't counted as stable. At a charge of −3 the defect can capture a hole from the valence-band top, which frees 3.04 eV. Its luminescence isn't settled, since in one parabola the forces would account for under half of the relaxation within the cell (as where a bond forms or breaks, or more rarely where one k-point sets the two states' unlike orientations apart in energy), so these numbers are only for information. The atoms then move, by 14.8 amu^½ Å in mass-weighted distance, and give 1.42 eV to phonons, so the emission peaks at 1.62 eV. Of that relaxation, 0.17 eV is the correction for the cell's size, mostly for the ions' polarisation beyond it. The motion and its forces are only those within the cell. Any error in HSE06's gap passes into these energies. So this capture's relaxation probably includes a step from one well to another, which one pair of parabolas doesn't describe, and no phonon energy, Huang–Rhys factor, barrier or width is given. This capture is at the level (−2/−3), 3.04 eV above the valence-band top and 0.59 eV below the conduction-band bottom. That isn't among the levels above, since the state at a charge of −2 misses being stable by 0.09 eV where it comes nearest. In that state, with one unpaired electron and 46% of the atoms' spin on one Au, it has 4 O at 2.10 Å, where Ce had 8 O at 2.35 Å (of which 4 O are now 3.33 Å away), and lies 1.1 Å off the site.", "Where Au has a partly filled d or f shell, its levels are less sure, since its starting structures and spins come from semilocal functionals, and a hybrid too can misplace such a shell. Much of the conduction-band bottom lies on Ce, whose 4f levels r²SCAN misplaces, so the defect's levels are less sure than usual. No sure result came of the search for a distortion that traps a hole at a charge of −3, so a lower state at a charge of −2 may have been missed.", "HSE06 often makes so wide a gap too narrow, by a few tenths of an eV or, in the widest, by over 2 eV, so levels may lie further from one edge or both than is given, and one just inside the true gap may be missed."], "on DD-RSH-CAM": ["Our DFT code then relaxed the perfect cell and six of the defect's structures in DD-RSH-CAM, on the same lattice. The perfect cell's atoms hardly moved. The valence-band top is the perfect cell's highest level, moved by DD-RSH-CAM's step from its k-point to the true top, and the gap of 5.1 eV is DD-RSH-CAM's by our DFT code. DD-RSH-CAM's share of exact exchange falls from 100% at short range to 15% at long range, which is the inverse of the crystal's electronic permittivity, and is half way between at 0.3 Å. Where a band edge is made of f levels, DD-RSH-CAM's gap can be far too wide. In our tests of CeO₂ and ThO₂, whose f shells are empty, it is 5.0 and 7.3 eV, where HSE06 gives 3.6 and 6.1.", "At each structure's end our DFT code searched for a lower electronic state, with the net spin free. The atoms were held in that search, so it can miss a state that is lower only once they have moved. For the states that count it found none more than 0.03 eV lower.", "With r²SCAN, VASP also relaxed the states that are stable or nearly so in a larger supercell, of 117 atoms whose images lie 12.8 Å apart, and corrected them likewise. That changed their energies by +0.03 eV at +1, +0.01 eV at 0, +0.01 eV at −1, 0.00 eV at −2 and +0.12 eV at −3. DD-RSH-CAM wasn't run in that cell, and its energies at those charges are given the same changes. A still larger cell might move a level by up to as much again, either way. Any other charge takes the change of the nearest one that was repeated.", "It takes more than one electron at once (negative U), and there the charge 0 lies 0.69 eV higher. (−1/−3) lies 3.31 eV above the valence-band top and 1.83 eV below the conduction-band bottom. It takes more than one electron at once (negative U), and there the charge −2 lies 0.12 eV higher.", "Counting from the valence-band top, the study from r²SCAN's energies, in HSE06's gap of 3.6 eV, has (+1/−1) at 1.25 eV; (−1/−2) at 2.80 eV; (−2/−3) at 3.07 eV. That puts (+1/−1) 2.38 eV, (−1/−2) 0.82 eV and (−2/−3) 0.56 eV below HSE06's conduction-band bottom.", "At a charge of −1, it has 4 O at 1.97 Å, where Ce had 8 O at 2.35 Å (of which 4 O are now 3.45 Å away), and lies 1.2 Å off the site. At a charge of −3, it has 8 O at 2.60 Å, where Ce had 8 O at 2.35 Å.", "The defect's own relaxation in DD-RSH-CAM gained 0.09 eV at +1, 0.07 eV at 0, 0.09 eV at −1, 0.55 eV at −2 and 0.22 eV at −3.", "The following capture's numbers are only for information, and aren't settled, since one of its two states isn't counted as stable. At a charge of −3 the defect can capture a hole from the valence-band top, which frees 3.18 eV. Its luminescence isn't settled, since in one parabola the forces would account for under half of the relaxation within the cell (as where a bond forms or breaks, or more rarely where one k-point sets the two states' unlike orientations apart in energy), so these numbers are only for information. The atoms then move, by 14.4 amu^½ Å in mass-weighted distance, and give 1.45 eV to phonons, so the emission peaks at 1.73 eV. Of that relaxation, 0.18 eV is the correction for the cell's size, mostly for the ions' polarisation beyond it. The motion and its forces are only those within the cell. Any error in DD-RSH-CAM's gap passes into these energies. So this capture's relaxation probably includes a step from one well to another, which one pair of parabolas doesn't describe, and no phonon energy, Huang–Rhys factor, barrier or width is given. This capture is at the level (−2/−3), 3.18 eV above the valence-band top and 1.95 eV below the conduction-band bottom. That isn't among the levels above, since the state at a charge of −2 misses being stable by 0.12 eV where it comes nearest. In that state, with one unpaired electron and 46% of the atoms' spin on one Au, it has 4 O at 2.12 Å, where Ce had 8 O at 2.35 Å (of which 4 O are now 3.32 Å away), and lies 1.0 Å off the site.", "Where Au has a partly filled d or f shell, its levels are less sure, since its starting structures and spins come from semilocal functionals, and a hybrid too can misplace such a shell. Much of the conduction-band bottom lies on Ce, whose 4f levels r²SCAN misplaces, so the defect's levels are less sure than usual. No sure result came of the search for a distortion that traps a hole at a charge of −3, so a lower state at a charge of −2 may have been missed."]}, "run_times": ["HSE06 single point, with a search for lower states, in our DFT code, 2 runs (60 atoms): 368 to 3,927 s each on 8 vCPUs (AMD EPYC, Intel Xeon).", "HSE06 relaxation, with a search for lower states, in our DFT code, 8 runs (60 atoms): 157 to 1,997 s each on 8 vCPUs (AMD EPYC, Intel Xeon).", "HSE06 band edges of the host in our DFT code (3 atoms): 9 s on 16 vCPUs (AMD EPYC).", "DD-RSH-CAM single point, with a search for lower states, in our DFT code, 2 runs (60 atoms): 804 to 1,683 s each on 8 vCPUs (AMD EPYC).", "DD-RSH-CAM relaxation, with a search for lower states, in our DFT code, 8 runs (60 atoms): 226 to 8,863 s each on 8 vCPUs (AMD EPYC, Intel Xeon).", "DD-RSH-CAM band edges of the host in our DFT code (3 atoms): 10 s on 16 vCPUs (AMD EPYC).", "HSE06 single point of a reference in our DFT code, 2 runs (1 atoms): 15 to 25 s each on 8 vCPUs (AMD EPYC).", "r²SCAN single point, with a search for lower states, in our DFT code, 5 runs (60 atoms): 41 to 177 s each on 8 vCPUs (AMD EPYC).", "r²SCAN single point of a reference in our DFT code, 2 runs (1 atoms): 3 to 7 s each on 8 vCPUs (AMD EPYC, Intel Xeon).", "G₀W₀ of the host in our DFT code (3 atoms): 9 s on 16 vCPUs (AMD EPYC).", "G₀W₀ of a doped supercell in our DFT code, 3 runs (60 atoms): 56 to 70 s each on 16 vCPUs (AMD EPYC, Intel Xeon)."]}